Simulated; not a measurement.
{"formula": "Cu3NbSe4", "space_group": "P-43m", "property": "relaxed structure and ground state", "method": {"name": "RPBE", "program": "dft", "in_general": "The crystal is relaxed with density functional theory in a plane-wave PAW code, using RPBE, a GGA functional, with spin. DFT starts from a learned potential's guess (PET-MAD or PET-OMat) where that lies near the starting structure, and from the starting structure too where the guess goes far. A few collinear magnetic orders are tried wherever a moment survives, and the relaxation keeps the starting symmetry unless such an order lowers it. All this is at 0 K, for perfectly ordered crystals, without zero-point energy, spin–orbit coupling, a Hubbard U or long-range dispersion forces."}, "structure": {"cell": {"a": 5.832}, "sites": [["Cu", "3c", 0, 0.5, 0.5], ["Nb", "1b", 0.5, 0.5, 0.5], ["Se", "4e", 0.2558, 0.2558, 0.2558]], "relaxed_in": "RPBE", "starting_structure": "a calculated one from the Materials Project", "before_relaxation": {"space_group": "P-43m", "cell": {"a": 5.665}, "sites": [["Cu", "3c", 0, 0.5, 0.5], ["Nb", "1b", 0.5, 0.5, 0.5], ["Se", "4e", 0.2499, 0.2499, 0.2499]]}}, "values": {"volume_Å3_per_atom": 24.79, "density_g_per_cm3": 5.02, "formation_energy_eV_per_atom": -0.512, "band_gap_eV": 1.4, "least_direct_gap_eV": 1.81, "magnetic_order": "none"}, "notes_on_the_results": {"notes": ["Relaxed Cu₃NbSe₄: space group P-43m, 8 atoms in the primitive cell, 24.79 Å³ per atom, 5.02 g/cm³", "Neighbours: Cu has 4 Se at 2.51 Å and 2 Nb at 2.92 Å [CuSe₄ tetrahedron]. Nb has 4 Se at 2.47 Å and 6 Cu at 2.92 Å [NbSe₄ tetrahedron]. Se has 1 Nb at 2.47 Å and 3 Cu at 2.51 Å.", "Formation energy: −0.512 eV per atom, from fcc Cu (space group Fm-3m), bcc Nb (space group Im-3m) and trigonal Se (space group P3_121).", "Magnetism: no moments survive from a start with parallel spins.", "Band gap (RPBE): 1.40 eV, indirect, from R to X. The least direct gap is 1.81 eV, at a point near k = (0.5, 0.5, 0.25). Here k is in the reciprocal axes of the conventional cell."]}, "run_times": {"this_calculation": ["RPBE single point, 2 runs (8 atoms): 7 s (54 k-points, spin-polarised) and 8 s (256 k-points) on 4 vCPUs (AMD EPYC).", "RPBE relaxation (8 atoms, 54 k-points, 5 steps): 10 s on 4 vCPUs (AMD EPYC).", "RPBE single point with band energies, 2 runs (8 atoms, 54 k-points): 7 s (bands at 19 k-points) and 7 s (bands at 13 k-points) on 4 vCPUs (AMD EPYC).", "Together these used 2.6 vCPU-minutes."]}}